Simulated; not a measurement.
{"formula": "Co6Ge5", "space_group": "C2/m", "property": "plasma frequency and Fermi velocity", "method": {"name": "r²SCAN", "program": "The DFT code and BoltzTraP2 26.3.1", "known_error": "In our tests on 28 metals, its plasma frequencies missed the measured ones by 13% in the median and were mostly too high, most of all in the magnets Fe and FeSn, at 1.7 and 2.6 times the measured."}, "notes": ["BoltzTraP2 interpolated the bands from 1628 irreducible k-points. The sums over the Fermi surface are at 300 K, without spin–orbit coupling. The plasma frequency is Drude's, unscreened. All electrons are taken to have one mean free path λ, which isn't calculated. Correlations that make electrons heavier are left out.", "These are the figures of the magnetic order that is given, and can change much with that order.", "The remaining notes are on the crystal's structure and ground state.", "r²SCAN puts the magnetic metals Cr, Fe and Co too low in energy beside many of their compounds, so one that has been made can seem unstable, most of all where that element is among its competing phases.", "r²SCAN can give a metal moments that are too large, or that the real one lacks, and can choose the wrong order."], "caution": "The crystal's structure or ground state is in some doubt; see the notes after the results.", "values": {"plasma_frequency_eV": 1.99, "rms_fermi_velocity_1e5_m_per_s": 2.06, "resistivity_times_mean_free_path_1e-16_ohm_m2": 28.5, "lowest_plasma_frequency_eV": 1.62, "highest_plasma_frequency_eV": 2.47, "resistivity_times_mean_free_path_along_best_axis_1e-16_ohm_m2": 20.3, "resistivity_times_mean_free_path_along_worst_axis_1e-16_ohm_m2": 38.0, "spin_polarisation_of_current_percent": -5}, "structure": {"cell": {"a": 9.895, "b": 7.57, "c": 7.645, "beta": 109.32}, "sites": [["Co", "4e", 0.25, 0.25, 0], ["Co", "4g", 0, 0.2456, 0], ["Co", "4i", 0.1155, 0, 0.5016], ["Co", "4i", 0.4291, 0, 0.2245], ["Co", "8j", 0.2064, 0.2501, 0.3247], ["Ge", "4i", 0.1542, 0, 0.1118], ["Ge", "4i", 0.3484, 0, 0.8822], ["Ge", "4i", 0.3552, 0, 0.4997], ["Ge", "8j", 0.053, 0.1977, 0.7184]], "relaxed_in": "r²SCAN", "starting_structure": "a guess, made by putting other elements into another crystal's structure, and relaxing or resizing it with learned potentials"}, "ground_state": {"method": "r²SCAN", "program": "dft", "energy_above_hull_meV_per_atom": 83, "magnetic_order": "ferrimagnetic", "kind_of_order_is_decided_in_this_method": false}, "notes_on_the_results": {"notes": ["The plasma frequency is 2.47 eV along b, 1.78 at 21° from the normal to the ab plane and 1.62 at 9° from [10−1], with a root mean square of 1.99.", "The resistivity times λ is 20.3 × 10⁻¹⁶ Ω m² along b, 33.8 at 20° from the normal to the ab plane and 38.0 at 20° from a, with a harmonic mean of 28.5.", "The mean plasma frequency is 1.37 eV for the majority spin and 1.44 eV for the minority spin, which add in squares. In these sums the two spins have 0.21 and 0.23 states per eV and atom, with root-mean-square velocities of 2.05 and 2.07 × 10⁵ m/s. With one relaxation time, the current's spin polarisation is 5%, in favour of the minority spin.", "The remaining notes are on the crystal's structure and ground state.", "The magnetic order is undecided, since the lowest states are too close to rank with confidence."]}, "run_times": {"this_property": ["r²SCAN single point with band energies, 12 runs (22 atoms, 384 k-points, spin-polarised): from 88 s (bands at 88 k-points) to 3.6 min (bands at 320 k-points) on 16 vCPUs (AMD EPYC), summing to 33 min.", "BoltzTraP2, band interpolation and Boltzmann transport, 4 runs (22 atoms): from 4 s (16 bands, 88 irreducible k-points) to 16 s (16 bands, 1,628 irreducible k-points) on 4 vCPUs (AMD EPYC), summing to 31 s.", "Together these used 8.8 vCPU-hours."]}}